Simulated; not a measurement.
{"fragment": "Ir(CH2CHCCH2)", "formula": "IrC4H5", "face": "Ir(111)", "about": "Part of a network of reactions for the thermal atomic layer deposition of Ir on itself. The slab was cut from the crystal at rev-vdW-DF2's lattice (a = 3.859 Å), and is 11.1 Å thick, with its lowest 67% of atoms held. In rev-vdW-DF2's tests of this slab with Cl, CO and an adatom, a finer k-mesh than the energies' moved an energy of adsorption by up to 0.02 eV (1.0%), a wider cell (where the site was the same) by 0.05 eV (2.3%), and more held layers by 0.06 eV (2.9%), where the percentages are of those energies' mean size.", "method": "Plane-wave PAW DFT. rev-vdW-DF2 made the structures and vibrations, from starts that learned potentials proposed, and r²SCAN+rVV10, optB88-vdW and RPBE are single points on those structures. optB88-vdW is close kin to rev-vdW-DF2, so their agreement shows little, and RPBE has no dispersion, so it binds large fragments too weakly. A star marks what is adsorbed. Each fragment is alone in its cell on a clean face, where a film that grows is crowded and rough. Energies are electronic, with no zero-point energy unless they say so. The slab is Ir96, with its lowest 64 atoms held, in a cell of 1.03 nm² by 30 Å, with a dipole correction. Its k-mesh is 2×2 shifted for structures and 3×3 shifted for energies, which are extrapolated from a Gaussian smearing of 0.2 eV. Each energy had a search for lower electronic states. rev-vdW-DF2's also tested for a magnet, and the other methods have spin only where it found one. Free molecules and solids were relaxed in rev-vdW-DF2 too, in cells and meshes of their own, and each method has one cutoff for them and the slab. Atoms count as bonded within 1.22 times the sum of their covalent radii plus 0.1 Å, and hollows of different stacking aren't told apart. Wavenumbers are with the slab held still, so by the reduced mass the stretch of a bond to one of its atoms is too low, by up to about half where that atom is much the lighter.", "search": "The learned potential PET-MAD relaxed 112 starts, which were made by docking it at random sites. It then tried 96 changes to the lowest. Another learned potential relaxed 144 more starts. DFT relaxed 5 of the proposed structures.", "known_errors": ["Against 9 binding energies of H, O and small molecules on Ru, Rh and Ir, derived from measurements, the mean absolute error was 0.33 eV (29% of the mean size) in rev-vdW-DF2, 0.49 (43%) in r²SCAN+rVV10, 0.33 (29%) in optB88-vdW and 0.29 (25%) in RPBE. In rev-vdW-DF2, all of them were too strong. RPBE's error is mostly that of NH₃ and two alkanes, which it binds too weakly or not at all. In rev-vdW-DF2, 7 differences between them of over 0.2 eV (0.61 on average) were 25% off, and 100% had the right sign. So rev-vdW-DF2 missed our pass mark (0.2 eV and 25%, with differences under 50% off and 85% right in sign). Trends between faces are barely tested. No measured case had a halogen, a precursor or a large ligand, or was on Mo or a compound.", "In all 26 whole reactions that were checked against tabulated enthalpies (of metal halides, carbonyls and RuO₄), all four methods put the way from the gaseous precursor to the film too far uphill, by a mean 1.6 to 1.9 eV a molecule (47% to 57% of the mean size). Their spread doesn't show this error, and how it's shared among the steps is unknown.", "A random 75 early fragments were searched again, about three times as hard and from another seed. In rev-vdW-DF2 that found a state over 0.1 eV lower (3% of a mean formation energy) in 6 of them, by at most 0.8 eV. The larger ones among them had had about 50 to 65 starts on PET-MAD, where later ones have 112."], "first_starts_that_became_something_else_on_PET-MAD": {"Ir(CH2CHC)(CH2)*": 1}, "formation_energy_eV": {"reaction": "Ir(solid) + 4 CH4(g) → Ir(CH2CHCCH2)* + 5.5 H2(g)", "rev-vdW-DF2": 4.42, "r²SCAN+rVV10": 4.74, "optB88-vdW": 4.39, "RPBE": 5.71, "range": "1.32 eV, 27% of their mean size (0.35 eV without RPBE)", "signs": "agree"}, "in_rev-vdW-DF2": {"bonded": "Ir to 3 Ir; C to 1 Ir (×2)", "bonds_to_the_slab_Å": {"Ir1–Ir(s)": [2.47, 2.57, 2.58], "C2–Ir(s)": [2.14], "C5–Ir(s)": [1.98]}, "own_bonds_Å": {"C2–C5": 1.48, "Ir1–C6": 2.15, "C5–C6": 1.45, "Ir1–C8": 2.12, "C6–C8": 1.44}, "bader_charge_e": -0.07, "bader_charges_e": {"Ir1": 0.15, "C2": -0.11, "C5": -0.14, "C6": -0.07, "C8": -0.14}, "work_function_eV": {"clean": 5.75, "with_it": 4.81}, "d_band_centre_of_the_bonded_atoms_when_clean_eV": -2.13, "largest_move_of_a_slab_atom_Å": 0.16, "wavenumbers_cm-1": "68 83 135 146 169 234 290 364 413 486 537 619 637 706 865 899 931 965 979 1049 1142 1225 1335 1351 1421 2926 2984 3008 3044 3085", "poses_and_their_eV_above_it_on_the_structures_mesh": [["Ir to 3 Ir; C to 1 Ir (×2)", 0.0], ["Ir to 3 Ir; C to 1 Ir (×2); C to 3 Ir", 0.09], ["Ir to 3 Ir; C to 1 Ir (×3)", 0.14], ["Ir to 3 Ir; C to 1 Ir (×2); C to 2 Ir", 0.14], ["Ir to 3 Ir; C to 1 Ir; C to 2 Ir", 0.18]], "structure_Å": "Ir1 0.00 0.00 1.97; C2 -1.91 -2.89 2.13; H3 -2.03 -3.90 2.58; H4 -2.49 -2.16 2.70; C5 -0.46 -2.59 1.98; C6 0.35 -1.88 2.94; H7 1.42 -2.11 2.96; C8 -0.20 -0.92 3.87; H9 0.47 -0.52 4.64; H10 -1.25 -0.96 4.16; Ir(s) -1.33 -0.66 -0.01; Ir(s) 1.54 -0.68 0.03; Ir(s) 0.11 1.76 0.08; Ir(s) -2.62 -3.04 0.11; Ir(s) 0.14 -3.07 0.16"}, "run_times": ["a search for a fragment's poses with the learned potential PET-MAD (106 atoms): 748 s on 16 vCPUs (AMD EPYC).", "relaxations with a learned potential, and not DFT (106 atoms): 20 s on one shared H100.", "rev-vdW-DF2 relaxation of a slab, 6 runs (96 to 106 atoms): 58 to 307 s each on 16 vCPUs (AMD EPYC, Intel Xeon).", "rev-vdW-DF2 single point on a slab, with a search for lower electronic states, 4 runs (96 to 106 atoms): 37 to 711 s each on 16 vCPUs (AMD EPYC, Intel Xeon).", "r²SCAN+rVV10 single point on a slab, with a search for lower electronic states, 2 runs (96 to 106 atoms): 276 to 407 s each on 16 vCPUs (AMD EPYC, Intel Xeon).", "optB88-vdW single point on a slab, with a search for lower electronic states, 2 runs (96 to 106 atoms): 70 to 126 s each on 16 vCPUs (AMD EPYC, Intel Xeon).", "RPBE single point on a slab, with a search for lower electronic states, 2 runs (96 to 106 atoms): 52 to 139 s each on 16 vCPUs (AMD EPYC, Intel Xeon).", "rev-vdW-DF2 force constants of an adsorbate by finite differences in the DFT code, 2 runs (106 atoms): 944 to 1,379 s each on 16 vCPUs (AMD EPYC, Intel Xeon)."]}